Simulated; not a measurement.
{"formula": "Fe2(NH3)10OCl4·8NH3", "space_group": "P-1", "property": "electric field gradients and quadrupole couplings", "method": {"name": "r²SCAN+U+rVV10 (U = 2.5 eV on Fe)", "program": "dft", "known_error": "In our tests on 74 crystals, none a known magnet or with a U, 83 quadrupole couplings lay typically 10% from the measured ones, but small ones can be far off, and in four salts with nearly degenerate d orbitals Fe's Mössbauer splittings were mostly 1.6 to 3 times too large."}, "notes": ["The gradients are for atoms at rest. Vzz is the tensor's principal value of largest size. A coupling is the size of eQVzz/h, for the isotope's tabulated quadrupole moment Q (Stone, IAEA, INDC(NDS)-0833, 2021). A site's number counts its element's sites in the structure's order.", "The gradients are those of the magnetic state, whose order, uneven filling of the orbitals or slight distortion can give a site a gradient or an asymmetry that the structure's symmetry forbids. Where it makes a site's atoms differ, the largest is given. An NQR line leaves out the hyperfine field of that order, which would split it.", "Our tests had no ²H, and no ¹⁴N in a molecule. Where water or a CH₃, NH₃ or NH₄ group turns, a measured coupling is an average, and can be far smaller.", "The remaining notes are on the crystal's structure and ground state.", "In our tests on oxides, the gap in r²SCAN with a U missed measured ones by 0.5 eV on average, and was about as often too wide as too narrow.", "r²SCAN+U+rVV10 can choose the wrong magnetic order, or give one to a crystal that really has none."], "caution": "Some of these results are doubtful; see the notes after them.", "structure": {"cell": {"a": 8.402, "b": 9.197, "c": 10.496, "alpha": 112.99, "beta": 105.94, "gamma": 93.1}, "sites": [["Fe", "2i", 0.1252, 0.1292, 0.9574], ["O", "1a", 0, 0, 0], ["N", "2i", 0.0171, 0.3374, 0.6353], ["N", "2i", 0.085, 0.8192, 0.1814], ["N", "2i", 0.1353, 0.3433, 0.1463], ["N", "2i", 0.1406, 0.9265, 0.7705], ["N", "2i", 0.2843, 0.2777, 0.8971], ["N", "2i", 0.3156, 0.6097, 0.5608], ["N", "2i", 0.3507, 0.9727, 0.5948], ["N", "2i", 0.3609, 0.0979, 0.0906], ["N", "2i", 0.4362, 0.5893, 0.2352], ["H", "2i", 0.0222, 0.38, 0.1332], ["H", "2i", 0.0212, 0.879, 0.6992], ["H", "2i", 0.0559, 0.7625, 0.242], ["H", "2i", 0.0869, 0.6407, 0.4281], ["H", "2i", 0.081, 0.2778, 0.5672], ["H", "2i", 0.0933, 0.446, 0.7025], ["H", "2i", 0.161, 0.9274, 0.2529], ["H", "2i", 0.154, 0.7546, 0.1208], ["H", "2i", 0.1545, 0.3104, 0.231], ["H", "2i", 0.179, 0.8412, 0.8054], ["H", "2i", 0.2172, 0.9449, 0.7145], ["H", "2i", 0.2306, 0.4391, 0.1792], ["H", "2i", 0.2541, 0.3872, 0.9096], ["H", "2i", 0.2749, 0.2177, 0.79], ["H", "2i", 0.2935, 0.8588, 0.521], ["H", "2i", 0.3028, 0.4878, 0.5125], ["H", "2i", 0.3121, 0.6373, 0.6637], ["H", "2i", 0.3295, 0.0441, 0.5404], ["H", "2i", 0.3543, 0.1352, 0.1942], ["H", "2i", 0.364, 0.978, 0.0543], ["H", "2i", 0.4092, 0.2988, 0.9546], ["H", "2i", 0.4181, 0.6599, 0.1802], ["H", "2i", 0.4345, 0.6543, 0.5715], ["H", "2i", 0.4708, 0.1569, 0.0965], ["H", "2i", 0.4899, 0.6627, 0.3433], ["H", "2i", 0.4759, 0.9692, 0.6202], ["H", "2i", 0.4746, 0.4742, 0.7952], ["Cl", "2i", 0.2803, 0.2005, 0.4049], ["Cl", "2i", 0.3012, 0.6799, 0.9281]], "relaxed_in": "r²SCAN+U+rVV10 (U = 2.5 eV on Fe)", "starting_structure": "a calculated one from the Materials Project"}, "values": {"sites": {"Fe": {"Vzz_1e21_V_per_m2": -7.87, "asymmetry": 0.27}, "O": {"Vzz_1e21_V_per_m2": 3.36, "asymmetry": 0.26, "isotope": "17O", "quadrupole_coupling_size_MHz": 2.08, "highest_NQR_line_MHz": 0.617}, "N1": {"Vzz_1e21_V_per_m2": -7.11, "asymmetry": 0.15, "isotope": "14N", "quadrupole_coupling_size_MHz": 3.52, "highest_NQR_line_MHz": 2.76}, "N2": {"Vzz_1e21_V_per_m2": -5.14, "asymmetry": 0.24, "isotope": "14N", "quadrupole_coupling_size_MHz": 2.54, "highest_NQR_line_MHz": 2.05}, "N3": {"Vzz_1e21_V_per_m2": -5.14, "asymmetry": 0.32, "isotope": "14N", "quadrupole_coupling_size_MHz": 2.54, "highest_NQR_line_MHz": 2.11}, "N4": {"Vzz_1e21_V_per_m2": -5.17, "asymmetry": 0.21, "isotope": "14N", "quadrupole_coupling_size_MHz": 2.55, "highest_NQR_line_MHz": 2.05}, "N5": {"Vzz_1e21_V_per_m2": -5.94, "asymmetry": 0.09, "isotope": "14N", "quadrupole_coupling_size_MHz": 2.94, "highest_NQR_line_MHz": 2.27}, "N6": {"Vzz_1e21_V_per_m2": -7.49, "asymmetry": 0.08, "isotope": "14N", "quadrupole_coupling_size_MHz": 3.7, "highest_NQR_line_MHz": 2.85}, "N7": {"Vzz_1e21_V_per_m2": -7.22, "asymmetry": 0.09, "isotope": "14N", "quadrupole_coupling_size_MHz": 3.57, "highest_NQR_line_MHz": 2.76}, "N8": {"Vzz_1e21_V_per_m2": -5.61, "asymmetry": 0.1, "isotope": "14N", "quadrupole_coupling_size_MHz": 2.77, "highest_NQR_line_MHz": 2.15}, "N9": {"Vzz_1e21_V_per_m2": -7.56, "asymmetry": 0.05, "isotope": "14N", "quadrupole_coupling_size_MHz": 3.74, "highest_NQR_line_MHz": 2.85}, "H1": {"Vzz_1e21_V_per_m2": 3.53, "asymmetry": 0.07, "isotope": "2H", "quadrupole_coupling_size_MHz": 0.244, "highest_NQR_line_MHz": 0.187}, "H2": {"Vzz_1e21_V_per_m2": 3.35, "asymmetry": 0.08, "isotope": "2H", "quadrupole_coupling_size_MHz": 0.231, "highest_NQR_line_MHz": 0.178}, "H3": {"Vzz_1e21_V_per_m2": 2.77, "asymmetry": 0.1, "isotope": "2H", "quadrupole_coupling_size_MHz": 0.191, "highest_NQR_line_MHz": 0.148}, "H4": {"Vzz_1e21_V_per_m2": 3.14, "asymmetry": 0.13, "isotope": "2H", "quadrupole_coupling_size_MHz": 0.217, "highest_NQR_line_MHz": 0.169}, "H5": {"Vzz_1e21_V_per_m2": 3.58, "asymmetry": 0.12, "isotope": "2H", "quadrupole_coupling_size_MHz": 0.247, "highest_NQR_line_MHz": 0.193}, "H6": {"Vzz_1e21_V_per_m2": 3.57, "asymmetry": 0.11, "isotope": "2H", "quadrupole_coupling_size_MHz": 0.247, "highest_NQR_line_MHz": 0.192}, "H7": {"Vzz_1e21_V_per_m2": 3.28, "asymmetry": 0.09, "isotope": "2H", "quadrupole_coupling_size_MHz": 0.227, "highest_NQR_line_MHz": 0.175}, "H8": {"Vzz_1e21_V_per_m2": 3.47, "asymmetry": 0.08, "isotope": "2H", "quadrupole_coupling_size_MHz": 0.239, "highest_NQR_line_MHz": 0.184}, "H9": {"Vzz_1e21_V_per_m2": 3.35, "asymmetry": 0.08, "isotope": "2H", "quadrupole_coupling_size_MHz": 0.232, "highest_NQR_line_MHz": 0.179}, "H10": {"Vzz_1e21_V_per_m2": 3.36, "asymmetry": 0.08, "isotope": "2H", "quadrupole_coupling_size_MHz": 0.232, "highest_NQR_line_MHz": 0.179}, "H11": {"Vzz_1e21_V_per_m2": 2.84, "asymmetry": 0.09, "isotope": "2H", "quadrupole_coupling_size_MHz": 0.196, "highest_NQR_line_MHz": 0.152}, "H12": {"Vzz_1e21_V_per_m2": 2.66, "asymmetry": 0.1, "isotope": "2H", "quadrupole_coupling_size_MHz": 0.184, "highest_NQR_line_MHz": 0.143}, "H13": {"Vzz_1e21_V_per_m2": 3.48, "asymmetry": 0.08, "isotope": "2H", "quadrupole_coupling_size_MHz": 0.24, "highest_NQR_line_MHz": 0.185}, "H14": {"Vzz_1e21_V_per_m2": 3.53, "asymmetry": 0.07, "isotope": "2H", "quadrupole_coupling_size_MHz": 0.244, "highest_NQR_line_MHz": 0.187}, "H15": {"Vzz_1e21_V_per_m2": 3.59, "asymmetry": 0.1, "isotope": "2H", "quadrupole_coupling_size_MHz": 0.248, "highest_NQR_line_MHz": 0.192}, "H16": {"Vzz_1e21_V_per_m2": 3.48, "asymmetry": 0.12, "isotope": "2H", "quadrupole_coupling_size_MHz": 0.24, "highest_NQR_line_MHz": 0.187}, "H17": {"Vzz_1e21_V_per_m2": 3.62, "asymmetry": 0.12, "isotope": "2H", "quadrupole_coupling_size_MHz": 0.25, "highest_NQR_line_MHz": 0.195}, "H18": {"Vzz_1e21_V_per_m2": 3.43, "asymmetry": 0.12, "isotope": "2H", "quadrupole_coupling_size_MHz": 0.237, "highest_NQR_line_MHz": 0.185}, "H19": {"Vzz_1e21_V_per_m2": 3.23, "asymmetry": 0.09, "isotope": "2H", "quadrupole_coupling_size_MHz": 0.223, "highest_NQR_line_MHz": 0.172}, "H20": {"Vzz_1e21_V_per_m2": 3.37, "asymmetry": 0.09, "isotope": "2H", "quadrupole_coupling_size_MHz": 0.233, "highest_NQR_line_MHz": 0.18}, "H21": {"Vzz_1e21_V_per_m2": 3.3, "asymmetry": 0.08, "isotope": "2H", "quadrupole_coupling_size_MHz": 0.228, "highest_NQR_line_MHz": 0.176}, "H22": {"Vzz_1e21_V_per_m2": 3.63, "asymmetry": 0.11, "isotope": "2H", "quadrupole_coupling_size_MHz": 0.251, "highest_NQR_line_MHz": 0.195}, "H23": {"Vzz_1e21_V_per_m2": 3.55, "asymmetry": 0.12, "isotope": "2H", "quadrupole_coupling_size_MHz": 0.246, "highest_NQR_line_MHz": 0.192}, "H24": {"Vzz_1e21_V_per_m2": 3.41, "asymmetry": 0.09, "isotope": "2H", "quadrupole_coupling_size_MHz": 0.235, "highest_NQR_line_MHz": 0.182}, "H25": {"Vzz_1e21_V_per_m2": 3.56, "asymmetry": 0.12, "isotope": "2H", "quadrupole_coupling_size_MHz": 0.246, "highest_NQR_line_MHz": 0.192}, "H26": {"Vzz_1e21_V_per_m2": 3.62, "asymmetry": 0.11, "isotope": "2H", "quadrupole_coupling_size_MHz": 0.25, "highest_NQR_line_MHz": 0.194}, "H27": {"Vzz_1e21_V_per_m2": 3.56, "asymmetry": 0.11, "isotope": "2H", "quadrupole_coupling_size_MHz": 0.246, "highest_NQR_line_MHz": 0.191}, "Cl1": {"Vzz_1e21_V_per_m2": -0.65, "asymmetry": 0.9, "Vzz_axis": "towards a neighbouring H", "isotope": "35Cl", "quadrupole_coupling_size_MHz": 1.29, "highest_NQR_line_MHz": 0.727}, "Cl2": {"Vzz_1e21_V_per_m2": 1.13, "asymmetry": 0.76, "Vzz_axis": "towards a neighbouring H", "isotope": "35Cl", "quadrupole_coupling_size_MHz": 2.23, "highest_NQR_line_MHz": 1.22}}}, "ground_state": {"method": "r²SCAN+U+rVV10", "program": "dft", "energy_above_hull_meV_per_atom": 0, "magnetic_order": "antiferromagnetic"}, "notes_on_the_results": {"notes": ["By Löwdin's projections, Cl1's p orbital along the axis of Vzz holds 1.89 electrons, and the two across it 1.89 each on average; Cl2's p orbital along the axis of Vzz holds 1.88 electrons, and the two across it 1.90 each on average. These counts move charge from anions to cations, so they compare only between sites with like neighbours, and to about 0.03 electron. In our tests an imbalance of under 0.2 electron followed the gradient poorly.", "Where the asymmetry is near 1, Vzz's sign and axis say little.", "The remaining notes are on the crystal's structure and ground state.", "The lowest calculated mixture of competing phases rests on the fitted energy of Fe, with which that metal's compounds are usually off by 0.1 eV for each of its atoms, and seldom by over 0.3. Alloys and other metal-rich compounds of Fe are left out in r²SCAN+U+rVV10, and one of them might lower the mixture."]}, "run_times": {"this_property": ["r²SCAN+U+rVV10 single point with electric field gradients (79 atoms, 64 k-points, spin-polarised): 1.8 min on 16 vCPUs (AMD EPYC).", "r²SCAN+U+rVV10 single point (79 atoms, 64 k-points, spin-polarised): 4.0 min on 16 vCPUs (AMD EPYC).", "Together these used 93 vCPU-minutes."]}}